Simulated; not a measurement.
{"formula": "CoRh3Al4", "space_group": "P4/mmm", "property": "magnetic ground state among collinear orders", "method": {"name": "r²SCAN", "program": "dft", "known_error": "On metals of V to Ni other than oxides and halides in our tests, it told rightly whether a magnet has a net moment or is an antiferromagnet in 82 of 96, made strong magnets' net moments 14% too large on average, and gave moments to 13 of 22 that have no magnetic order. Its competing phases and elements may have used any of our builds. Put on one zero, their energies agreed within 0.13 meV per atom in nine of ten, but about one magnetic run in fifty ended in another state."}, "notes": ["The moments are spins alone, and a site's is that within a sphere whose radius is about 0.4 of its atom's shortest bond.", "The polarisation is averaged over about 0.1 eV.", "Moments that are too large can reverse the polarisation's sign, as they do in iron.", "r²SCAN puts the magnetic metals Cr, Fe and Co too low in energy beside many of their compounds, so one that has been made can seem unstable, most of all where that element is among its competing phases.", "In our tests r²SCAN made most magnetic metals' net moments too large, a few by over half. A weak moment can be several times too large, and even a large one may not be real."], "caution": "Some of these results are doubtful; see the notes after them.", "structure": {"cell": {"a": 2.954, "c": 11.708}, "sites": [["Co", "1a", 0, 0, 0], ["Rh", "1b", 0, 0, 0.5], ["Rh", "2g", 0, 0, 0.2449], ["Al", "2h", 0.5, 0.5, 0.1149], ["Al", "2h", 0.5, 0.5, 0.3714]], "relaxed_in": "r²SCAN", "starting_structure": "a calculated one from the Alexandria database"}, "values": {"magnetic_order": "ferromagnetic", "kind_of_order_is_decided_in_this_method": false, "net_moment_μB_per_formula_unit": 0.51, "magnetisation_T": 0.058, "site_moments_μB": {"Co": 0.72}, "spin_polarisation_at_fermi_level_percent": 24, "list_of_orders": [{"order": "spins opposed in none of the Co–Co pairs at 2.95 Å and all at 11.71 Å", "energy_meV_per_magnetic_atom": -0.7}, {"order": "parallel spins", "energy_meV_per_magnetic_atom": 0}, {"order": "spins opposed in none of the Co–Co pairs at 2.95 Å and half at 11.71 Å", "energy_meV_per_magnetic_atom": 0.3}, {"order": "spins opposed in 1/4 of the Co–Co pairs at 2.95 Å and none at 11.71 Å", "energy_meV_per_magnetic_atom": 29}, {"order": "spins opposed in all of the Co–Co pairs at 2.95 Å and all at 11.71 Å (0.5 μB on Co)", "energy_meV_per_magnetic_atom": 88}]}, "ground_state": {"method": "r²SCAN", "program": "dft", "energy_above_hull_meV_per_atom": 2}, "notes_on_the_results": {"notes": ["By their coarse meshes of k-points, the list's energies can be several meV off.", "The magnetic order is undecided, since the lowest states are too close to rank with confidence. One of them has opposed spins and no net moment, and the values are for another.", "This is the lowest state found from 11 collinear starts. The list's distances and energies, per Co, are from rougher runs with fewer k-points, on the structure relaxed from parallel spins. With the full k-points, and relaxed only where that promised a gain, the best other state lies 0.8 meV per Co higher. The list leaves out further states, from +29 up."]}}